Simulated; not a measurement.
{"formula": "Au7In2Bi", "space_group": "Cmmm", "property": "relaxed structure and formation energy", "method": {"name": "r²SCAN", "program": "dft", "known_error": "On alloys and other crystals with few anions or none in our tests, it missed measured formation enthalpies by 0.05 eV per atom and volumes by 1.5% on average. Its competing phases and elements may have used any of our builds. Put on one zero, their energies agreed within 0.13 meV per atom in nine of ten, but about one magnetic run in fifty ended in another state."}, "notes": ["A learned potential took the relaxation's first steps, and DFT finished it. No distortion of lower symmetry was looked for, except any that an order of spins or orbitals brings, so the crystal may be unstable against one.", "The values with spin–orbit coupling rest on a further run, with no atom moved. All the others leave it out.", "The hull is built from a list of measured and predicted phases of these elements, in the same method. Most of those were relaxed by a learned potential and then loosely by DFT, which in a few left the potential's cell as it was.", "In our tests the cohesive energies of 22 transition metals missed by 0.4 eV per atom on average, and a compound carries its elements' errors in proportion.", "Without spin–orbit coupling, which lowers free atoms of Tl, Pb, Bi and Po, the cohesive energy is too high.", "The states at the Fermi level are averaged over about 0.1 eV.", "A label such as Au1 counts that element's sites, in the structure's order.", "The formation energy is relative to fcc Au, tetragonal In and rhombohedral Bi.", "Our list of phases has no other structure of this formula, so none was compared."], "values": {"formation_energy_eV_per_atom": -0.041, "energy_above_hull_meV_per_atom": 77, "cohesive_energy_eV_per_atom": 3.15, "band_gap_eV": 0.0, "states_at_fermi_level_per_eV_per_atom": 0.33, "unenhanced_sommerfeld_coefficient_mJ_per_K2_per_mol_of_atoms": 0.78, "density_g_per_cm3": 13.53, "volume_Å3_per_atom": 22.31, "magnetic_order": "none", "formation_energy_with_spin_orbit_eV_per_atom": -0.034, "band_gap_with_spin_orbit_eV": 0.0, "states_at_fermi_level_with_spin_orbit_per_eV_per_atom": 0.36, "dimensions_of_bonding": 3, "is_polar": false, "nearest_neighbours_Å": {"Au–In": 2.75, "Au–Au": 2.77, "Au–Bi": 3.07}, "neighbours": {"Au1": "8 Au (4 at 2.77 and 4 at 2.85 Å) [distorted cube]", "Au2": "2 In at 2.76 Å and 6 Au (4 at 2.84 and 2 at 2.85 Å)", "Au3": "2 In at 2.75 and 2.91 Å, 4 Au (1 at 2.77, 1 at 2.79 and 2 at 2.84 Å) and 2 Bi at 3.07 Å", "In": "6 Au (2 at 2.75, 2 at 2.76 and 2 at 2.91 Å) and 2 In at 3.44 Å", "Bi": "8 Au at 3.07 Å [distorted cube]"}, "shortest_distances_of_other_pairs_Å": {"Bi–Bi": 3.96}, "lowest_mixture_of_other_formulas": [{"formula": "Au5In", "space_group": "R32", "share_of_atoms": 0.6, "formation_energy_eV_per_atom": -0.095, "structure_is_from": "Alexandria"}, {"formula": "Au2InBi", "space_group": "Pmmn", "share_of_atoms": 0.4, "formation_energy_eV_per_atom": -0.155, "structure_is_by_analogy": true}], "energy_above_that_mixture_meV_per_atom": 77}, "structure": {"cell": {"a": 6.857, "b": 16.434, "c": 3.959}, "sites": [["Au", "2a", 0, 0, 0], ["Au", "4j", 0, 0.1247, 0.5], ["Au", "8p", 0.2034, 0.3855, 0], ["In", "4i", 0, 0.2415, 0], ["Bi", "2c", 0.5, 0, 0.5]], "relaxed_in": "r²SCAN", "before_relaxation": {"source": "a calculated one from the Alexandria database", "space_group": "Cmmm", "cell": {"a": 6.916, "b": 16.546, "c": 4.04}, "sites": [["Au", "2a", 0, 0, 0], ["Au", "4j", 0, 0.1248, 0.5], ["Au", "8p", 0.2029, 0.3863, 0], ["In", "4i", 0, 0.2413, 0], ["Bi", "2c", 0.5, 0, 0.5]]}}, "notes_on_the_results": {"notes": ["No lower state came from starting with parallel spins."]}, "run_times": {"relaxation_and_ground_state": ["The learned potential PET-MAD, first guess at the structure, which DFT may not use (10 atoms): 11 s on 4 vCPUs (Intel Xeon).", "r²SCAN single point, 5 runs (10 atoms): from 8 s (168 k-points, light settings) to 20 s (168 k-points, spin-polarised, light settings) on 4 vCPUs (AMD EPYC), summing to 72 s.", "r²SCAN relaxation, 2 runs (10 atoms): 11 s (192 k-points, 7 steps) and 21 s (378 k-points, 5 steps) on 16 vCPUs.", "r²SCAN single point with band energies (10 atoms, 200 k-points, bands at 183 k-points): 30 s on 16 vCPUs (Intel Xeon).", "r²SCAN single point with density of states (10 atoms, 96 k-points, 768-point k-mesh for the density of states): 13 s on 16 vCPUs (AMD EPYC).", "r²SCAN+SOC single point with density of states (10 atoms, 96 k-points, 768-point k-mesh for the density of states): 32 s on 16 vCPUs (AMD EPYC).", "Together these used 34 vCPU-minutes."]}}